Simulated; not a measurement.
{"formula": "Pd4PtZn5", "space_group": "P4/mmm", "property": "electric field gradients and quadrupole couplings", "method": {"name": "r²SCAN", "program": "our DFT code", "known_error": "These runs use's own PAW data, which differ from the ground state's."}, "notes": ["The gradients are for atoms at rest. Vzz is the tensor's principal value of largest size. A coupling is the size of eQVzz/h, for the isotope's tabulated quadrupole moment Q (Stone, IAEA, INDC(NDS)-0833, 2021). A site's number counts its element's sites in the structure's order.", "Spin–orbit coupling is left out, which can move the gradients at and beside Pt. In our tests it moved some heavy elements' by next to nothing, and Bi's in Bi₂Se₃ by over half.", "We haven't compared a gradient at Pt with measurement, so the known error doesn't cover it."], "caution": "Some of these results are doubtful; see the notes after them.", "values": {"sites": {"Pd1": {"Vzz_1e21_V_per_m2": 5.59, "asymmetry": 0.0, "isotope": "105Pd", "quadrupole_coupling_size_MHz": 89.2, "highest_NQR_line_MHz": 26.8}, "Pd2": {"Vzz_1e21_V_per_m2": 4.99, "asymmetry": 0.0, "isotope": "105Pd", "quadrupole_coupling_size_MHz": 79.6, "highest_NQR_line_MHz": 23.9}, "Pt": {"Vzz_1e21_V_per_m2": 14.5, "asymmetry": 0.0, "Vzz_axis": "along c"}, "Zn1": {"Vzz_1e21_V_per_m2": -1.99, "asymmetry": 0.0, "isotope": "67Zn", "quadrupole_coupling_size_MHz": 5.87, "highest_NQR_line_MHz": 1.76}, "Zn2": {"Vzz_1e21_V_per_m2": -1.95, "asymmetry": 0.0, "isotope": "67Zn", "quadrupole_coupling_size_MHz": 5.74, "highest_NQR_line_MHz": 1.72}, "Zn3": {"Vzz_1e21_V_per_m2": -2.02, "asymmetry": 0.0, "isotope": "67Zn", "quadrupole_coupling_size_MHz": 5.97, "highest_NQR_line_MHz": 1.79}}}, "structure": {"cell": {"a": 2.879, "c": 16.847}, "sites": [["Pd", "2g", 0, 0, 0.2017], ["Pd", "2g", 0, 0, 0.4004], ["Pt", "1a", 0, 0, 0], ["Zn", "1d", 0.5, 0.5, 0.5], ["Zn", "2h", 0.5, 0.5, 0.1012], ["Zn", "2h", 0.5, 0.5, 0.3006]], "relaxed_in": "r²SCAN", "starting_structure": "a calculated one from the Alexandria database"}, "ground_state": {"method": "r²SCAN", "program": "our DFT code", "energy_above_hull_meV_per_atom": 3, "magnetic_order": "none"}, "notes_on_the_results": {"notes": ["By Löwdin's projections in our DFT code, Pt's d orbitals hold 9.32 electrons, and dxy + dx²−y² − (dxz + dyz)/2 − dz² is −0.07, with z along the axis of Vzz. These counts move charge from anions to cations, so they compare only between sites with like neighbours, and to about 0.03 electron. A positive imbalance makes Vzz more positive, but uneven p orbitals, which aren't counted, often outweigh it.", "The gradient at Pd1, Pd2 and Pt is what is left of large parts that cancel. In our repeats of gradients over 0.3 × 10²¹ V/m² that passed our other checks, our DFT code's and VASP's sizes differed by over a quarter at 3 of 36 sites of Pd.", "At Pd1, Pd2, Zn1, Zn2 and Zn3, a coarser mesh of k-points may change the gradient by up to a quarter, or by 0.04 × 10²¹ V/m² where it is small."]}, "run_times": {"this_property": ["Our DFT code, r²SCAN single point with electric field gradients (10 atoms, 2,904 k-points): 48 s on 4 vCPUs (Intel Xeon).", "Our DFT code, r²SCAN single point with electric field gradients on a coarser k-mesh as a check (10 atoms, 1,452 k-points): 31 s on 4 vCPUs (Intel Xeon).", "Our DFT code, r²SCAN single point (10 atoms, 576 k-points): 28 s on 4 vCPUs (AMD EPYC).", "Together these used 7.1 vCPU-minutes."]}}